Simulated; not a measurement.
{"formula": "ScZrS", "space_group": "P4/nmm", "property": "magnetic ground state among collinear orders", "method": {"name": "r²SCAN", "program": "dft", "known_error": "On metals with no moment on V to Ni or in an f shell in our tests, it told rightly whether a magnet has a net moment or is an antiferromagnet in 4 of 7, gave moments to 7 of 18 that have no magnetic order, and made weak magnets' moments several times too large. Its competing phases and elements may have used any of our builds. Put on one zero, their energies agreed within 0.13 meV per atom in nine of ten, but about one magnetic run in fifty ended in another state."}, "notes": ["The moments are spins alone, and a site's is that within a sphere whose radius is about 0.4 of its atom's shortest bond.", "This is the lowest state found from eight collinear starts."], "caution": "Some of these results are doubtful; see the notes after them.", "values": {"magnetic_order": "ferromagnetic", "kind_of_order_is_decided_in_this_method": true, "net_moment_μB_per_formula_unit": 0.35, "magnetisation_T": 0.067, "site_moments_μB": {"Zr": 0.16}, "spin_polarisation_at_fermi_level_percent": -35}, "structure": {"origin_choice": 2, "cell": {"a": 3.725, "c": 8.674}, "sites": [["Sc", "2c", 0.25, 0.25, 0.1756], ["Zr", "2c", 0.25, 0.25, 0.5702], ["S", "2c", 0.25, 0.25, 0.8701]], "relaxed_in": "r²SCAN", "starting_structure": "a calculated one from the Alexandria database"}, "ground_state": {"method": "r²SCAN", "program": "dft", "energy_above_hull_meV_per_atom": 83}, "notes_on_the_results": {"notes": ["The polarisation is averaged over about 0.1 eV, and is negative since it favours the minority spin.", "DFT often gives a metal weak moments that the real one lacks, so this one's may not be real."]}}